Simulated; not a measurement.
{"formula": "Al0.5Sc0.5B2", "space_group": "P6/mmm", "property": "random alloy", "of": {"alloy": "Al1-xScxB2", "x": 0.5}, "method": {"name": "r²SCAN on a special quasirandom cell of 60 atoms, at 0 K and without the entropy of mixing", "program": "The DFT code, and icet 4.0 for the arrangement", "known_error": "We have no test on such alloys, and in our tests on eight alloys of two metals, the mixing energy missed the measured or fitted one by 17 meV per atom on average, and by 48 in Cu–Au."}, "notes": ["Neither end member was found to have moments, and the cell was calculated without spin.", "The distances are means over each shared site's 12 nearest atoms."], "values": {"mixing_energy_meV_per_atom": 1.8, "interaction_parameter_eV_per_shared_site": 0.021, "formation_energy_eV_per_atom": -0.472, "density_g_per_cm3": 3.45, "volume_Å3_per_atom": 9.24, "volume_above_vegards_law_percent": 0.1, "mean_nearest_neighbour_distances_Å": {"Al–B": 2.45, "Sc–B": 2.47}}, "structure": {"cell": {"a": 3.059, "c": 3.421}, "sites": [[{"Al": 0.5, "Sc": 0.5}, "1a", 0, 0, 0], ["B", "2d", "1/3", "2/3", 0.5]], "relaxed_in": "r²SCAN", "starting_structure": "one between the relaxed AlB2 and ScB2, both begun in the structure of AlB2, which is a calculated one from the Materials Project"}, "ground_state": {"method": "r²SCAN", "program": "dft", "energy_above_hull_meV_per_atom": 64}, "notes_on_the_results": {"notes": ["Among measured and predicted phases the hull is of Sc2AlB6 (Pbam), Al23B50 (P-1) and Al, and lies 62 meV per atom below the end members in this structure, from which the mixing energy is taken.", "The mixing energy takes the end members on the cell's own k-points, and would be 1.8 meV per atom with them on their usual meshes. In our tests on small cells of metals, the k-points left errors of up to 4 meV per atom in the mixing energy.", "The structure is the supercell's average, in AlB2's symmetry, and the atoms lie up to 0.08 Å from its sites. A learned potential took the relaxation's first steps, and DFT finished it.", "The formation energy is relative to fcc Al, hcp Sc (ferromagnetic in r²SCAN, unlike the real metal; the moments lower that metal by about 40 meV per Sc atom) and α-rhombohedral B.", "Another structure of this formula, one built by analogy with a form of LuAlB₄, in space group Pbam, lies 63 meV per atom below the crystal. That structure has a formation energy of −0.535 eV per atom and 9.3 Å³ per atom, and is listed with 24 atoms in its primitive cell. On its own mesh of k-points, that structure's gap is zero in r²SCAN."]}, "run_times": {"this_property": ["r²SCAN single point, 3 runs (3 atoms): from 3 s (1,584 k-points, spin-polarised, light settings) to 5 s (448 k-points, spin-polarised) on 4 vCPUs (Intel Xeon), summing to 12 s.", "r²SCAN relaxation, 2 runs (3 atoms): 5 s (1,764 k-points, 5 steps) and 16 s (9,680 k-points, 7 steps) on 4 vCPUs.", "r²SCAN single point with band energies (3 atoms, 2,028 k-points, bands at 580 k-points): 11 s on 4 vCPUs (AMD EPYC 7R43).", "The learned potential PET-MAD, first guess at the structure, which DFT may not use (3 atoms): 12 s on 4 vCPUs (Intel Xeon).", "r²SCAN single point, 7 runs (3 atoms): from 5 s (1,210 k-points, light settings) to 35 s (3,600 k-points) on 4 vCPUs (AMD EPYC), summing to 86 s.", "r²SCAN single point (60 atoms, 180 k-points): 83 s on 16 vCPUs (AMD EPYC).", "r²SCAN relaxation, 4 runs (3 atoms): from 6 s (648 k-points, 2 steps) to 14 s (8,379 k-points, 4 steps) on 4 vCPUs (AMD EPYC), summing to 37 s.", "r²SCAN relaxation (60 atoms, 80 k-points, 5 steps): 80 s on 16 vCPUs (AMD EPYC).", "r²SCAN single point with band energies (3 atoms, 1,617 k-points, bands at 500 k-points): 7 s on 4 vCPUs (AMD EPYC).", "The learned potential PET-MAD, relaxations of the shaken end members, with the choice of their supercell (60 atoms): 28 s on 4 vCPUs (Intel Xeon).", "icet and the learned potential PET-MAD, search for a special quasirandom structure, and its relaxation to start DFT from (60 atoms): 28 s on 4 vCPUs (Intel Xeon).", "Together these used 60 vCPU-minutes.", "Its runs, timed or not, include those on its pure end members."]}}